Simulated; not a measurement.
{"formula": "SrCu2AlS4", "space_group": "I-42m", "property": "relaxed structure and formation energy", "method": {"name": "r²SCAN", "program": "dft", "known_error": "On compounds other than oxides and halides in our tests, it missed measured formation enthalpies by 0.06 eV per atom and volumes by 1.6% on average. Its competing phases and elements may have used any of our builds. Put on one zero, their energies agreed within 0.13 meV per atom in nine of ten, but about one magnetic run in fifty ended in another state."}, "notes": ["A learned potential took the relaxation's first steps, and DFT finished it. No distortion of lower symmetry was looked for, except any that an order of spins or orbitals brings, so the crystal may be unstable against one.", "The hull is built from a list of measured and predicted phases of these elements, in the same method. Most of those were relaxed by a learned potential and then loosely by DFT, which in a few left the potential's cell as it was.", "In our tests the cohesive energies of 22 transition metals missed by 0.4 eV per atom on average, and a compound carries its elements' errors in proportion.", "The states at the Fermi level are averaged over about 0.1 eV.", "Our list of phases has no other structure of this formula, so none was compared."], "caution": "Some of these results are doubtful; see the notes after them.", "structure": {"cell": {"a": 6.36, "c": 7.799}, "sites": [["Sr", "2a", 0, 0, 0], ["Cu", "4d", 0, 0.5, 0.25], ["Al", "2b", 0, 0, 0.5], ["S", "8i", 0.2022, 0.2022, 0.3305]], "relaxed_in": "r²SCAN", "before_relaxation": {"source": "a calculated one from the Alexandria database", "space_group": "I-42m", "cell": {"a": 6.386, "c": 7.867}, "sites": [["Sr", "2a", 0, 0, 0], ["Cu", "4d", 0, 0.5, 0.25], ["Al", "2b", 0, 0, 0.5], ["S", "8i", 0.2022, 0.2022, 0.3303]]}}, "values": {"formation_energy_eV_per_atom": -1.124, "energy_above_hull_meV_per_atom": 54, "cohesive_energy_eV_per_atom": 4.25, "band_gap_eV": 0.0, "states_at_fermi_level_per_eV_per_atom": 0.34, "unenhanced_sommerfeld_coefficient_mJ_per_K2_per_mol_of_atoms": 0.81, "density_g_per_cm3": 3.89, "volume_Å3_per_atom": 19.72, "magnetic_order": "antiferromagnetic", "kind_of_order_is_decided_in_this_method": false, "net_moment_μB_per_formula_unit": 0.0, "dimensions_of_bonding": 3, "is_polar": false, "nearest_neighbours_Å": {"Al–S": 2.25, "Cu–S": 2.37, "Sr–S": 2.99}, "neighbours": {"Sr": "8 S (4 at 2.99 and 4 at 3.15 Å) [SrS₈ triangular dodecahedron]", "Cu": "4 S at 2.37 Å [CuS₄, with angles of 94 and 149°]", "Al": "4 S at 2.25 Å [AlS₄ tetrahedron]", "S": "1 Al at 2.25 Å, 2 Cu at 2.37 Å and 2 Sr at 2.99 and 3.15 Å"}, "shortest_distances_of_other_pairs_Å": {"Sr–Cu": 3.73, "Cu–Al": 3.73, "Sr–Al": 3.9, "Cu–Cu": 3.9}, "lowest_mixture_of_other_formulas": [{"formula": "Cu3AlS4", "space_group": "Amm2", "share_of_atoms": 0.5, "formation_energy_eV_per_atom": -0.639, "structure_is_from": "our own calculations"}, {"formula": "SrS", "space_group": "Fm-3m", "share_of_atoms": 0.25, "formation_energy_eV_per_atom": -2.464, "structure_is_from": "the Materials Project"}, {"formula": "CuAlS2", "space_group": "I-42d", "share_of_atoms": 0.25, "formation_energy_eV_per_atom": -0.971, "structure_is_from": "the Materials Project"}], "energy_above_that_mixture_meV_per_atom": 54}, "notes_on_the_results": {"notes": ["Through its 8 S, Sr shares edges with 8 Cu and 2 Al, and corners with 8 Sr and 4 Al. Through its 4 S, Cu shares edges with 4 Sr, and corners with 4 Cu (Cu–S–Cu 143°) and 4 Al. Through its 4 S, Al shares edges with 2 Sr, and corners with 4 Sr and 8 Cu.", "The formation energy is relative to fcc Sr (ferromagnetic in r²SCAN, unlike the real metal; the moments lower that metal by about 8 meV per Sr atom), fcc Cu, fcc Al and orthorhombic S₈.", "The magnetic order is undecided, since the lowest states are too close to rank with confidence. Only some starts reach its moments, and DFT often gives such a metal moments that the real one lacks, so this one's may not be real."]}, "run_times": {"relaxation_and_ground_state": ["The learned potential PET-MAD, first guess at the structure, which DFT may not use (8 atoms): 15 s on 4 vCPUs (AMD EPYC).", "r²SCAN single point, 11 runs: from 7 s (8 atoms, 75 k-points, spin-polarised) to 20 s (8 atoms, 576 k-points, spin-polarised) on 4 vCPUs (AMD EPYC), summing to 2.4 min.", "r²SCAN single point, 5 runs (16 atoms, spin-polarised): from 13 s (96 k-points, light settings) to 17 s (288 k-points) on 16 vCPUs (AMD EPYC), summing to 76 s.", "r²SCAN relaxation, 2 runs (8 atoms, 7×7×7 k-mesh, spin-polarised, 6 steps): 21 to 23 s each on 16 vCPUs (AMD EPYC).", "r²SCAN single point with band energies (16 atoms, 288 k-points, bands at 88 k-points, spin-polarised): 43 s on 16 vCPUs (AMD EPYC).", "Together these used 54 vCPU-minutes."]}}